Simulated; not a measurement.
{"formula": "Cs3Rb2Br5", "space_group": "C2/m", "property": "orbital make-up of the electronic states", "method": {"name": "r²SCAN+rVV10, with Löwdin's projections of the states", "program": "our DFT code", "known_error": "In our tests on 61 crystals, our DFT code and VASP agreed within 0.05 eV on a centre and 1 point on a share nine times in ten, but another choice of orbitals often changes a share by 10 to 60% of itself, and typically moves a centre by 0.1 eV, or by 0.3 for an early metal's d and 0.7 for a metal's p."}, "notes": ["Our DFT code projects the states on free atoms' orbitals, made orthogonal by Löwdin's method, and our own script averages over energy, so counts and shares are approximate.", "A shell's centre is the mean energy of the middle 80% of its filled states, over all its element's atoms, and its marks are the means around their 10% and 90% points. Its count includes its share of the bonds, so a formally empty shell has one too.", "Energies are from the valence-band top, and states are counted down to −17 eV. A shell may have gaps between its marks, so its centre is a mean and needn't be a level. Weight in a distant band can pull a mark far out, and the centre too.", "The shares of the highest filled and the lowest empty state are means over any states that are degenerate with them. Those within 0.3 eV can differ, since a flatter band nearby can outweigh that state.", "The empty d shell of Cs isn't projected on, so the other atoms' shares take in part of that weight.", "These states are calculated without spin–orbit coupling, which would split Br 4p, Cs 5p and Rb 4p.", "The remaining notes are on the crystal's structure and ground state.", "The gap of a halide in r²SCAN+rVV10 is typically 25 to 35% too narrow, by our tests."], "caution": "Some of these results are doubtful; see the notes after them.", "values": {"filled_shells": {"Cs 5p": {"electrons_per_atom": 6.0, "centre_eV": -6.25, "lower_mark_eV": -6.4, "upper_mark_eV": -6.2}, "Rb 4p": {"electrons_per_atom": 6.0, "centre_eV": -8.74, "lower_mark_eV": -8.8, "upper_mark_eV": -8.7}, "Br 4p": {"electrons_per_atom": 5.8, "centre_eV": -0.31, "lower_mark_eV": -0.7, "upper_mark_eV": -0.1}}, "shares_within_0.3_eV_of_the_valence_band_top_percent": {"Br 4p": 97, "the rest": 3}, "shares_within_0.3_eV_of_the_conduction_band_bottom_percent": {"Br 4p": 2, "the rest": 98}, "shares_of_the_highest_filled_state_percent": {"Br 4p": 98, "the rest": 2}, "shares_of_the_lowest_empty_state_percent": {"the rest": 100}}, "structure": {"cell": {"a": 16.551, "b": 4.994, "c": 12.298, "beta": 119.66}, "sites": [["Cs", "2a", 0, 0, 0], ["Cs", "4i", 0.2059, 0, 0.7971], ["Rb", "4i", 0.4017, 0, 0.595], ["Br", "2c", 0, 0, 0.5], ["Br", "4i", 0.1958, 0, 0.314], ["Br", "4i", 0.4034, 0, 0.1108]], "relaxed_in": "r²SCAN+rVV10", "starting_structure": "a calculated one from the Alexandria database"}, "ground_state": {"method": "r²SCAN+rVV10", "program": "our DFT code", "energy_above_hull_meV_per_atom": 31, "magnetic_order": "none"}, "notes_on_the_results": {"notes": ["The highest energy at which Cs 5p holds most of the states is −6.10 eV, and the next band begins 5.20 eV above that. The highest energy at which Rb 4p holds most of the states is −8.65 eV, and the next band begins 2.15 eV above that.", "The rest of the states lies in shells that aren't named, such as most elements' outer s, or in no orbital, as between the atoms. At the conduction-band bottom it is so large that the named shells are a poor description. Most metals' empty p shells aren't projected on, so their neighbours' counts and shares take in part of that weight.", "The remaining notes are on the crystal's structure and ground state.", "Learned potentials relaxed some other structures of this formula and put them higher, and DFT didn't calculate them, so one may still be lower."]}, "run_times": {"this_property": ["Our DFT code, r²SCAN+rVV10 single point with density of states (10 atoms, 6×6×6 k-mesh, 12×12×12 k-mesh for the density of states): 74 s on 16 vCPUs (Intel Xeon)."]}}